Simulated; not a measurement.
{"formula": "Sc4PtAgAu2", "space_group": "R-3m", "property": "orbital make-up of the electronic states", "method": {"name": "r²SCAN, with Löwdin's projections of the states", "program": "our DFT code", "known_error": "In our tests on 61 crystals, our DFT code and VASP agreed within 0.05 eV on a centre and 1 point on a share nine times in ten, but another choice of orbitals often changes a share by 10 to 60% of itself, and typically moves a centre by 0.1 eV, or by 0.3 for an early metal's d and 0.7 for a metal's p."}, "notes": ["Our DFT code projects the states on free atoms' orbitals, made orthogonal by Löwdin's method, and our own script averages over energy, so counts and shares are approximate.", "A shell's centre is the mean energy of the middle 80% of its filled states, over all its element's atoms, and its marks are the means around their 10% and 90% points. Its count includes its share of the bonds, so a formally empty shell has one too.", "Energies are from the Fermi level, and states are counted down to −12 eV, or −17 for Sc 3d. A shell may have gaps between its marks, so its centre is a mean and needn't be a level. Weight in a distant band can pull a mark far out, and the centre too.", "Densities of states are of both spins, and are converged to about 5%, except beside narrow peaks and in dips. Those at the Fermi level are averaged over about 0.1 eV, so beside a steep edge they take in its tail.", "The rest of the states lies in shells that aren't named, such as most elements' outer s, or in no orbital, as between the atoms. Most metals' empty p shells aren't projected on, so their neighbours' counts and shares take in part of that weight.", "The d shell of Sc is wide enough to take in part of the neighbours' states, so its weight in the filled states and at the Fermi level can be too high.", "These states are calculated without spin–orbit coupling, which would split Au 5d and Pt 5d."], "structure": {"cell": {"a": 4.756, "c": 23.357}, "sites": [["Sc", "6c", 0, 0, 0.1198], ["Sc", "6c", 0, 0, 0.3705], ["Pt", "3a", 0, 0, 0], ["Ag", "3b", 0, 0, 0.5], ["Au", "6c", 0, 0, 0.2422]], "relaxed_in": "r²SCAN", "starting_structure": "a calculated one from the Alexandria database"}, "values": {"filled_shells": {"Sc 3d": {"electrons_per_atom": 1.8, "centre_eV": -2.4, "lower_mark_eV": -5.6, "upper_mark_eV": -0.2}, "Pt 5d": {"electrons_per_atom": 9.0, "centre_eV": -3.72, "lower_mark_eV": -4.8, "upper_mark_eV": -2.8}, "Ag 4d": {"electrons_per_atom": 9.8, "centre_eV": -5.27, "lower_mark_eV": -6.0, "upper_mark_eV": -4.4}, "Au 5d": {"electrons_per_atom": 9.6, "centre_eV": -5.28, "lower_mark_eV": -5.9, "upper_mark_eV": -4.1}}, "states_at_the_fermi_level_per_eV_per_atom": 0.62, "mean_states_per_eV_per_atom_in_ranges_from_the_fermi_level": {"−1.5 to 0 eV": 0.52, "−0.3 to 0 eV": 0.68, "0 to 0.3 eV": 0.66, "0 to 1.5 eV": 1.03}, "shares_at_the_fermi_level_percent": {"Sc 3d": 61, "Au 5d": 4, "Pt 5d": 4, "Ag 4d": 1, "the rest": 30}, "states_at_the_fermi_level_per_eV_per_atom_of_its_element": {"Sc 3d": 0.76, "Pt 5d": 0.17, "Ag 4d": 0.066, "Au 5d": 0.096}}, "ground_state": {"method": "r²SCAN", "program": "our DFT code", "energy_above_hull_meV_per_atom": 5, "magnetic_order": "none"}, "notes_on_the_results": {"notes": ["Within 1.5 eV of the Fermi level the density of states, per eV and atom and averaged over about 0.1 eV, is highest (1.39) at the upper end of that range. Within 1.5 eV of the Fermi level it is lowest (0.19) at the lower end of that range."]}, "run_times": {"this_property": ["Our DFT code, r²SCAN single point with density of states (8 atoms, 9×9×9 k-mesh, 16×16×16 k-mesh for the density of states): 27 s on 16 vCPUs (AMD EPYC)."]}}